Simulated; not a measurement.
{"formula": "Mg5PaN5", "space_group": "C2/m", "property": "refractive index and optical absorption", "method": {"name": "r²SCAN by independent particles, moved to HSE06's gap, without excitons, local fields, phonons or spin–orbit coupling", "program": "dft"}, "notes": ["Optical spectrum by independent particles, in the DFT code with r²SCAN, without excitons, local fields, phonons or spin–orbit coupling. Every transition is moved up by 0.60 eV, which makes the least direct gap 0.74 eV, as in HSE06. That is also its band gap.", "The remaining notes are on the crystal's structure and ground state.", "Few compounds of Pa have been made, so a missing competing phase is likelier than usual.", "With spin–orbit coupling a gap in r²SCAN is usually too narrow, so it needn't be nearer the real one than the gap without."], "caution": "Some of these results are doubtful; see the notes after them.", "structure": {"cell": {"a": 10.515, "b": 4.441, "c": 6.442, "beta": 109.41}, "sites": [["Mg", "2a", 0, 0, 0], ["Mg", "4i", 0.2999, 0, 0.1617], ["Mg", "4i", 0.315, 0, 0.6421], ["Pa", "2c", 0, 0, 0.5], ["N", "2d", 0, 0.5, 0.5], ["N", "4i", 0.1561, 0, 0.3185], ["N", "4i", 0.1679, 0, 0.8336]], "relaxed_in": "r²SCAN", "starting_structure": "a calculated one from the Alexandria database"}, "values": {"refractive_index_at_589_nm": null, "onset_of_direct_absorption_at_1_per_μm_eV": null}, "ground_state": {"method": "r²SCAN", "program": "dft", "energy_above_hull_meV_per_atom": 69, "magnetic_order": "none"}, "notes_on_the_results": {"notes": ["The unshifted direct gap is under 0.15 eV. The dipoles grow as one over that gap, and a shift doesn't shrink them, so the absorption near the edge can be far too high. So none of the figures in these notes is given as a value.", "The transition across r²SCAN's least direct gap, at Γ, is weak: its Kane energy 2|p|²/m is 0.08 eV, as a mean over polarisations. The first one at that point whose mean Kane energy is 1 eV or more lies 1.66 eV higher.", "Averaged over polarisations, absorption reaches 1 per μm (10⁴ cm⁻¹) at 1.83 eV, which is 1.08 eV above the band gap of 0.74 eV, and 10 per μm at 2.70 eV. At 589 nm (2.10 eV) it is 2.3 per μm. Direct absorption that is under 1 per μm, but can still matter in a thick piece, begins at the least direct gap of 0.74 eV.", "Some polarisation reaches 1 per μm at 0.75 eV, and each has done so by 1.94 eV. But they don't all reach it at once until 2.28 eV, so no spread is given.", "Up to 8 eV, the mean ε₂, smoothed by 0.1 eV, has a peak of 8.1 at 6.3 eV.", "With the ions held, the mean permittivity is 6.18 in the static limit, for a long-wave index of 2.49 and a birefringence of 0.139. At 589 nm the mean refractive index is 2.69 (2.57 along c, 2.74 along b and 2.77 perpendicular to the bc plane), with a birefringence of 0.203. That photon's energy lies above the direct gap, so the index there is the real part of a complex one, and can change fast with the wavelength. The mean index rises by 0.1228 from 656 to 486 nm, for an Abbe number of 13.8, which doesn't count, since the crystal absorbs at or near those wavelengths.", "Sunlight (AM1.5G) offers 58.2 mA/cm² above the band gap of 0.74 eV, of which a film 500 nm thick on a mirror, with no reflection at its front, absorbs 36.5. With only the radiative loss of a perfect absorber with that gap, the film's efficiency would be 15.1%.", "The shift exceeds the gap that it corrects, so the strength of the absorption near the edge is uncertain. With Pa, spin–orbit coupling could lower the edge by anything from almost nothing to about 1.2 eV, and no value from this spectrum is corrected for that. If p, d or f levels of Pa form a band edge, spin–orbit coupling mixes them, which can brighten a weak or forbidden transition, though not one that parity forbids, and can shrink the spread between polarisations. r²SCAN misplaces the f levels of Pa, so the transitions from or to them are unreliable.", "The remaining notes are on the crystal's structure and ground state.", "In r²SCAN, a gap as narrow as this crystal's is often half the real one, or less.", "Spin–orbit coupling takes the ground state's density of states at the Fermi level from 0.00 to 0.02 per eV per atom."], "on_the_method": {"known_error": "Our tests don't cover a spectrum that fails its checks."}}, "run_times": {"this_property": ["HSE06 single point with band energies, 2 runs (11 atoms, 120 k-points): 88 s (bands at 4 k-points) and 1.8 min (bands at 5 k-points) on 16 vCPUs (Intel Xeon).", "HSE06 single point (11 atoms, 120 k-points): 52 s on 16 vCPUs (Intel Xeon).", "r²SCAN single point with independent-particle optics (11 atoms, 240 k-points, 120-point k-mesh for the optics, 88 bands, k·p interpolation between the k-points): 72 s on 4 vCPUs (Intel Xeon).", "r²SCAN single point with independent-particle optics (11 atoms, 240 k-points, 1 k-point for the optics, 26 empty bands): 36 s on 4 vCPUs (Intel Xeon).", "Together these used 73 vCPU-minutes."]}}